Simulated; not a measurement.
{"formula": "Ra3PoSe2", "space_group": "P-3m1", "property": "refractive index and optical absorption", "method": {"name": "r²SCAN+rVV10 by independent particles, moved to HSE06's gap, without excitons, local fields, phonons or spin–orbit coupling", "program": "dft", "known_error": "In our tests on 54 crystals with direct gaps over 1.2 eV, it missed the refractive index measured below the gap by 3% on average, while Abbe numbers were about a quarter too high, and absorption near the edge was often only half the measured."}, "notes": ["If p, d or f levels of Po form a band edge, spin–orbit coupling mixes them, which can brighten a weak or forbidden transition, though not one that parity forbids, and can shrink the spread between polarisations.", "The onsets share the error of HSE06's gap. We have no test against measurement on compounds of Po or At, and in our tests on 56 of Tl, Pb or Bi, HSE06 without spin–orbit coupling missed the measured gap by 0.5 eV on average, and was usually too wide.", "The remaining notes are on the crystal's structure and ground state.", "Nearly all the compounds of Po and Ra from which the hull is built are copies of like elements' compounds, so a missing competing phase is likelier than usual.", "Without spin–orbit coupling, the gap in r²SCAN+rVV10 of a compound of Pb, Bi or Po can be far wider than the real one, as it is in PbTe and Bi₂Te₃.", "With spin–orbit coupling a gap in r²SCAN+rVV10 is usually too narrow, so it needn't be nearer the real one than the gap without."], "caution": "Some of these results are doubtful; see the notes after them.", "structure": {"cell": {"a": 4.929, "c": 12.126}, "sites": [["Ra", "1a", 0, 0, 0], ["Ra", "2d", "1/3", "2/3", 0.3157], ["Po", "1b", 0, 0, 0.5], ["Se", "2d", "1/3", "2/3", 0.842]], "relaxed_in": "r²SCAN+rVV10", "starting_structure": "a guess, made by putting other elements into another crystal's structure, with its cell estimated from like compounds, by learned potentials and a fit to DFT's volumes"}, "values": {"refractive_index_at_long_wavelengths": 2.3, "electronic_permittivity": 5.27, "refractive_index_at_589_nm": 2.5, "refractive_index_at_589_nm_by_polarisation": {"across c": 2.51, "along c": 2.5}, "birefringence_at_long_wavelengths": 0.008, "birefringence_at_589_nm": 0.01, "abbe_number": null, "onset_of_direct_absorption_at_1_per_μm_eV": 2.49, "onset_above_band_gap_eV": 0.15, "onset_of_direct_absorption_at_10_per_μm_eV": 2.94, "direct_absorption_at_589_nm_per_μm": 0, "efficiency_of_an_ideal_solar_cell_0.5_μm_thick_by_direct_absorption_percent": 11.7}, "ground_state": {"method": "r²SCAN+rVV10", "program": "dft", "energy_above_hull_meV_per_atom": 17, "magnetic_order": "none"}, "notes_on_the_results": {"notes": ["Every transition is moved up by 0.29 eV, which makes the least direct gap 2.48 eV, as in HSE06. The band gap in HSE06 is 2.34 eV, and without phonons nothing is absorbed between the two.", "The transition across r²SCAN+rVV10's least direct gap, at M, is weak: its Kane energy 2|p|²/m is 0.94 eV, as a mean over polarisations (1.4 across c and 0.00 along c). The first transition at that point whose mean Kane energy is 1 eV or more lies 0.25 eV higher.", "Some polarisation reaches 1 per μm at 2.48 eV, and at 2.73 eV all of them do, a spread of 0.25 eV. By axis, it is first reached at 2.48 eV across c and 2.73 eV along c.", "Up to 9 eV, the mean ε₂, smoothed by 0.1 eV, has peaks of 6.9 at 5.6 eV and 7.1 at 6.6 eV.", "The mean index rises by 0.3068 from 656 to 486 nm, for an Abbe number of 4.9, which doesn't count, since the crystal absorbs at or near those wavelengths.", "Sunlight (AM1.5G) offers 8.3 mA/cm² above the band gap of 2.34 eV, of which a film 500 nm thick on a mirror, with no reflection at its front, absorbs 6.2 by direct transitions. With only the radiative loss of a perfect absorber with that gap, a film's efficiency would be 11.7%.", "Spin–orbit coupling, which is left out, narrows the least direct gap by 0.68 eV, and may move the onsets by as much. The absorption at 589 nm could then be much stronger. A solar cell's efficiency could be far from this one."]}, "run_times": {"this_property": ["HSE06 single point with band energies (6 atoms, 50 k-points, bands at 2 k-points): 30 s on 16 vCPUs (Intel Xeon).", "r²SCAN+rVV10 single point with independent-particle optics, 2 runs (6 atoms, 72 k-points): 29 s (1 k-point for the optics, 30 empty bands) and 7.4 min (58 empty bands, k·p interpolation between the k-points) on 4 vCPUs (Intel Xeon).", "Together these used 40 vCPU-minutes."]}}